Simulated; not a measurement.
{"formula": "Cu3PSe4", "space_group": "Pmn2_1", "property": "point defect", "of": {"defect": "interstitial Se"}, "method": {"name": "HSE06 supercell at one k-point, with the atoms held where r²SCAN left them after a search in PBEsol, and corrected for its size", "program": "VASP 6.6.1, with our DFT code for the band gap and the permittivities, and pydefect 0.10.1 for the correction", "known_error": "This sort of defect wasn't checked systematically, but donors' levels deeper than 0.1 eV were 0.3 eV from measured ones on average, and anion vacancies' 0.5 eV."}, "notes": ["Charges from 0 to −2 were calculated, in a supercell of 64 atoms whose images lie 12.0 Å apart. There, at one mean-value k-point, away from Γ, VASP relaxed nine defect structures with PBEsol, and then, with r²SCAN, the best at each charge that the defect held. A relaxation stops, often at its first step in the second functional, once it is predicted to gain under 4 meV more in the first or 8 meV in the second, and that gain is counted. One that runs out of steps may have up to 50 meV left. The size correction (after Kumagai and Oba) uses a static permittivity of 12.3 to 13.1 by axis, from our DFT code's perturbation theory with r²SCAN. That functional gives this crystal a direct gap of only 0.34 eV, so the permittivity is a rough one, from a coarse k-mesh that avoids the points of high symmetry.", "Only its likeliest places were calculated, so a lower one may have been missed. Only the nearest neighbours are listed, so longer bonds may be left out.", "The remaining notes are on the crystal's structure and ground state.", "r²SCAN puts Cu's and Ag's filled d levels too high, so such a compound's gap is typically 0.6 to 1.1 eV too narrow, and can close."], "caution": "Some of these results are doubtful; see the notes after them.", "values": {"host_band_gap_eV": 1.06, "stable_charges": [0], "further_charges_may_be_stable": true, "transition_levels": []}, "structure": {"cell": {"a": 7.675, "b": 6.668, "c": 6.377}, "sites": [["Cu", "2a", 0, 0.1539, 0], ["Cu", "4b", 0.2465, 0.3242, 0.4897], ["P", "2a", 0, 0.8275, 0.4989], ["Se", "2a", 0, 0.1453, 0.623], ["Se", "2a", 0, 0.8214, 0.1423], ["Se", "4b", 0.2427, 0.6639, 0.6168]], "relaxed_in": "r²SCAN", "starting_structure": "a measured one from the Crystallography Open Database"}, "ground_state": {"method": "r²SCAN", "program": "our DFT code", "energy_above_hull_meV_per_atom": 0, "magnetic_order": "none"}, "notes_on_the_results": {"notes": ["VASP then ran HSE06 on two of the defect's structures and on the perfect cell, with the atoms held. Those are the states that were stable in r²SCAN or might become so, and the hybrid hasn't tested any other charge. The valence-band top is the perfect cell's highest level, moved by r²SCAN's step from its k-point to the true top, and the gap of 1.1 eV is HSE06's by our DFT code.", "The defect is neutral at every Fermi level, with no level found in the gap. No positive state was found to be stable in the gap. No negative state was found to be stable in the gap (though the crossing (0/−1) lies only 0.15 eV inside the conduction band).", "Counting from the valence-band top, the study from r²SCAN's energies, in the same gap, has no level in the gap.", "At a charge of 0, it has 1 P at 2.30 Å and 5 Cu at 2.45 to 2.96 Å.", "At a charge of 0, HSE06 leaves a force of 0.7 eV/Å, net of any in the perfect cell, on an atom, so that state might gain up to some tenths of an eV by relaxing.", "No run was made at a positive charge, since the search stops where PBEsol shows no level of the defect's own for more holes, so such a state isn't ruled out."]}, "run_times": {"this_property": ["Our DFT code, r²SCAN single point (16 atoms, 36 k-points): 10 s on 4 vCPUs (AMD EPYC).", "Our DFT code, HSE06 single point with band energies (16 atoms, 54 k-points, bands at 3 k-points): 4.8 min on 16 vCPUs (AMD EPYC).", "Our DFT code, r²SCAN single point with band energies (16 atoms, 64 k-points, bands at 4 k-points): 28 s on 4 vCPUs (AMD EPYC).", "Our DFT code, r²SCAN DFPT permittivity and Born charges with their ground state (16 atoms, 36 k-points): 5.7 min on 16 vCPUs (AMD EPYC).", "Our DFT code, r²SCAN DFPT Γ-point phonons with their ground state (16 atoms, 36 k-points): 51 min on 16 vCPUs (AMD EPYC).", "pydefect, finite-size charge corrections, 7 runs: 2 to 3 s each on 4 vCPUs (AMD EPYC), summing to 16 s.", "Its runs, timed or not, include those on the perfect crystal, and the semilocal search for the defect's structures."]}}